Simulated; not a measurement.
{"formula": "YPd14Au", "space_group": "P4/mmm", "property": "electric field gradients and quadrupole couplings", "method": {"name": "r²SCAN", "program": "our DFT code", "known_error": "These runs use's own PAW data, which differ from the ground state's."}, "notes": ["The gradients are for atoms at rest. Vzz is the tensor's principal value of largest size. A coupling is the size of eQVzz/h, for the isotope's tabulated quadrupole moment Q (Stone, IAEA, INDC(NDS)-0833, 2021). A site's number counts its element's sites in the structure's order.", "Spin–orbit coupling is left out, which can move the gradients at and beside Au. In our tests it moved some heavy elements' by next to nothing, and Bi's in Bi₂Se₃ by over half."], "caution": "Some of these results are doubtful; see the notes after them.", "values": {"sites": {"Y": {"Vzz_1e21_V_per_m2": -1.58, "asymmetry": 0.0}, "Pd1": {"Vzz_1e21_V_per_m2": -3.07, "asymmetry": 0.0, "isotope": "105Pd", "quadrupole_coupling_size_MHz": 49.0, "highest_NQR_line_MHz": 14.7}, "Pd2": {"Vzz_1e21_V_per_m2": -3.68, "asymmetry": 0.0, "isotope": "105Pd", "quadrupole_coupling_size_MHz": 58.8, "highest_NQR_line_MHz": 17.6}, "Pd3": {"Vzz_1e21_V_per_m2": null}, "Pd4": {"Vzz_1e21_V_per_m2": 10.9, "asymmetry": 0.08, "isotope": "105Pd", "quadrupole_coupling_size_MHz": 173, "highest_NQR_line_MHz": 51.9}, "Pd5": {"Vzz_1e21_V_per_m2": 2.26, "asymmetry": 0.68, "isotope": "105Pd", "quadrupole_coupling_size_MHz": 36.1, "highest_NQR_line_MHz": 10.1}, "Au": {"Vzz_1e21_V_per_m2": 1.51, "asymmetry": 0.0, "Vzz_axis": "along c", "isotope": "197Au", "quadrupole_coupling_size_MHz": 19.9, "highest_NQR_line_MHz": 9.96}}}, "structure": {"cell": {"a": 5.589, "c": 8.002}, "sites": [["Y", "1a", 0, 0, 0], ["Pd", "1b", 0, 0, 0.5], ["Pd", "1d", 0.5, 0.5, 0.5], ["Pd", "2e", 0, 0.5, 0.5], ["Pd", "2f", 0, 0.5, 0], ["Pd", "8r", 0.2513, 0.2513, 0.256], ["Au", "1c", 0.5, 0.5, 0]], "relaxed_in": "r²SCAN", "starting_structure": "a calculated one from the Alexandria database"}, "ground_state": {"method": "r²SCAN", "program": "our DFT code", "energy_above_hull_meV_per_atom": 13, "magnetic_order": "none"}, "notes_on_the_results": {"notes": ["In 10²¹ V/m², Vzz comes out as +0.31 (asymmetry 0.08) at Pd3. That isn't given as a value, since it changes much with the k-points.", "At Au, a coarser mesh of k-points changes the gradient by 8%.", "By Löwdin's projections in our DFT code, Au's d orbitals hold 9.69 electrons, and dxy + dx²−y² − (dxz + dyz)/2 − dz² is 0.00, with z along the axis of Vzz. These counts move charge from anions to cations, so they compare only between sites with like neighbours, and to about 0.03 electron. A positive imbalance makes Vzz more positive, but uneven p orbitals, which aren't counted, often outweigh it.", "The gradient at Pd1, Pd2, Pd4 and Pd5 is what is left of large parts that cancel. In our repeats of gradients over 0.3 × 10²¹ V/m² that passed our other checks, our DFT code's and VASP's sizes differed by over a quarter at 3 of 36 sites of Pd.", "The gradient at Au is less sure than the known error says. Those of linear gold(I) were 11 to 38% too small, and those of square-planar gold(III) up to 1.9 mm/s off, most of all where the measured one is near zero.", "At Y, Pd1, Pd2, Pd4 and Pd5, a coarser mesh of k-points may change the gradient by up to a quarter, or by 0.04 × 10²¹ V/m² where it is small."]}, "run_times": {"this_property": ["Our DFT code, r²SCAN single point with electric field gradients (16 atoms, 720 k-points): 96 s on 4 vCPUs (Intel Xeon).", "Our DFT code, r²SCAN single point with electric field gradients on a coarser k-mesh as a check (16 atoms, 384 k-points): 54 s on 4 vCPUs (Intel Xeon).", "Our DFT code, r²SCAN single point (16 atoms, 864 k-points): 31 s on 16 vCPUs (AMD EPYC).", "Together these used 18 vCPU-minutes."]}}